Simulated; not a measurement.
{"formula": "Co3InSnS2", "space_group": "R-3m", "property": "surface energy and band edges", "of": {"face": "(0 1 -1 5)", "terminations": ["CoSn, with S at 0.24 Å beneath it as cut", "S, with Co2In at 0.92 Å beneath it as cut"]}, "method": {"name": "r²SCAN on a slab, with HSE06 for the band edges that are marked so", "program": "dft", "known_error": "We haven't tested such a face's values against measurement."}, "notes": ["The slab has no spin, so any moment that Co would take up at the face is left out.", "The surface stress is rough: in our test on one face of a metal, it went from 0.8 to 1.9 N/m with the mesh and the thickness.", "The cut breaks 10.8 Co–In (2.72 Å), 8.6 In–S (3.12 Å), 6.5 Sn–S (2.99 Å), 4.3 Co–Co (2.63 Å), 4.3 Co–Sn (2.63 Å) and 2.2 Co–S (2.15 Å) bonds per nm², for the two new faces together.", "The slab's two sides differ, so its energy and stress are their means, and any pair of numbers is in the order of the terminations.", "The slab is bare and stoichiometric. A learned potential (PET-OMat) chose its cut and starting positions, from which r²SCAN relaxed it, with its middle held. A reconstruction may have been missed.", "The values leave out spin–orbit coupling.", "The remaining notes are on the crystal's structure and ground state.", "r²SCAN puts the magnetic metals Cr, Fe and Co too low in energy beside many of their compounds, so this crystal's energy above the hull may be too high."], "caution": "Some of these results are doubtful; see the notes after them.", "structure": {"cell": {"a": 5.252, "c": 13.528}, "sites": [["Co", "9d", 0.5, 0, 0.5], ["In", "3a", 0, 0, 0], ["Sn", "3b", 0, 0, 0.5], ["S", "6c", 0, 0, 0.279]], "relaxed_in": "r²SCAN", "starting_structure": "a calculated one from the Materials Project", "slab": {"atoms": 56, "thickness_A": 18.6, "surface_cell": {"a": 5.25, "b": 9.2, "gamma": 73.4}}}, "values": {"mean_surface_energy_J_per_m2": 1.05, "ionisation_energy_eV": null, "electron_affinity_eV": null, "mean_tensile_surface_stress_averaged_over_directions_N_per_m": 0.7, "outer_atoms_move_out_from_slab_middle_A": [{"Sn": -0.17, "Co": -0.23}, {"S": -0.04}]}, "ground_state": {"method": "r²SCAN", "program": "dft", "energy_above_hull_meV_per_atom": 34, "magnetic_order": "none"}, "notes_on_the_results": {"notes": ["Once relaxed, the slab seems to have an electric field inside, which tilts its levels from one face to the other. So its levels are unreliable, and aren't given as values.", "Relaxing moves S atoms by up to 1.2 Å, so the values are of a face that has rearranged, and may no longer end as it was cut.", "The slab has next to no gap, because its faces have states of their own or charge passes between them. Moments or a larger reconstruction could open a gap and lower the energy.", "Another cut of this face gives 1.05 J/m².", "The remaining notes are on the crystal's structure and ground state.", "In r²SCAN, a gap as narrow as this crystal's is often half the real one, or less."]}, "run_times": {"this_property": ["The learned potential PET-OMat, first guess at the structure, which DFT may not use (7 atoms): 10 s on 4 vCPUs (AMD EPYC).", "The learned potential PET-OMat, screening and relaxations of candidate slabs, 3 runs (at most 128 atoms): from 60 s (1 face) to 2.7 min (12 faces) on 16 vCPUs, summing to 5.1 min.", "r²SCAN single point, 18 runs: from 24 s (35 atoms, 16 k-points, cell with vacuum) to 6.3 min (112 atoms, 44 k-points, cell with vacuum) on 16 vCPUs (AMD EPYC), summing to 35 min.", "r²SCAN single point, 10 runs: from 8 s (7 atoms, 288 k-points) to 2.0 min (28 atoms, 121 k-points, cell with vacuum) on 4 vCPUs, summing to 8.3 min.", "r²SCAN single point (84 atoms, 24 k-points, cell with vacuum): 5 s on one H100 GPU.", "r²SCAN relaxation in a fixed cell, 2 runs (28 atoms, cell with vacuum, 4 steps): 36 s (25 k-points) and 5.3 min (49 k-points) on 4 vCPUs.", "r²SCAN relaxation in a fixed cell, 12 runs (cell with vacuum): from 42 s (28 atoms, 25 k-points, 5 steps) to 4.0 min (112 atoms, 21 k-points, 6 steps) on 16 vCPUs (AMD EPYC), summing to 19 min.", "HSE06 single point with band energies, 2 runs (7 atoms, 5×5×5 k-mesh): 18 s (bands at 5 k-points) and 32 s (bands at 3 k-points) on 16 vCPUs.", "HSE06 single point, 5 runs: from 13 s (7 atoms, 5×5×5 k-mesh) to 3.5 h (56 atoms, 8 k-points, cell with vacuum) on 16 vCPUs (AMD EPYC), summing to 5.8 h.", "r²SCAN single point with band energies, 2 runs (7 atoms, bands at 1 k-point): 6 s (6×6×6 k-mesh) and 8 s (5×5×5 k-mesh) on 4 vCPUs.", "r²SCAN single point with band energies, 3 runs (bands at 18 k-points, cell with vacuum): from 3.5 min (84 atoms, 24 k-points) to 6.6 min (112 atoms, 44 k-points) on 16 vCPUs (AMD EPYC), summing to 15 min.", "HSE06 single point, with its SCF unconverged (70 atoms, 8 k-points, cell with vacuum): 8.9 min on 32 vCPUs (AMD EPYC).", "HSE06 single point, unfinished (70 atoms, 8 k-points, cell with vacuum): 5.0 h on 32 vCPUs (AMD EPYC).", "Together these used 279 vCPU-hours and 5 s of an H100.", "These runs were for 5 cuts of its faces together."]}}